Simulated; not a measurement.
{"material": "TiOs on 3C-SiC(110)", "family": "contacts to silicon carbide", "design": {"semiconductor": "3C-SiC", "face": "(110)", "contact": "TiOs"}, "name": "TiOs on 3C-SiC(110)", "semiconductor": "3C-SiC", "semiconductor_face": "(110)", "contact": "TiOs", "contact_structure": "relaxed from COD 1537945", "contact_space_group": "Pm-3m", "spin": "none, so any magnetic order is left out", "terminating_element": null, "segregated_element": null, "method": "Periodic cells of alternating semiconductor and contact, each with two interfaces and its own orientation of the contact, which takes the strain. The learned potential PET-MAD chose each cell's endings and arrangement. Our DFT code then relaxed all but the semiconductor's middle in r²SCAN (PAW, 480 eV). A barrier joins r²SCAN's Fermi level to the bulk's HSE06 band edges through the electrostatic potential in that middle, with spin–orbit coupling in the valence edge. It and the interface energy are means of the cell's two interfaces. The interface energy is against the bulk semiconductor and the strained contact, whose strain energy is the learned potential's, at the chemical potentials given, which are in the middle of any range that is left free, and against the pure element for any added atoms. That with no reservoir has each cell at the potentials that favour it least, of those that the two crystals allow. A relaxation has settled once its forces are under 0.12 eV/Å and the next step promises under 0.03 eV, or once they are under 0.35 eV/Å and two steps have gained under 0.03 eV.", "check_against_measurements": {"summary": "This method failed its comparison with measurements on such contacts. Against 8 published barriers of cleanly laid or reacted contacts on bare 6H-SiC, it was 0.39 eV off (root mean square), and 0.18 eV too high on average. Seven more, on oxygen-covered 3C-SiC, were 0.71 eV too low. Over all 15, the difference between two contacts was 0.51 eV off, which is worse than the 0.41 eV of predicting none, and had the right sign in only 12 of 23 pairs that differ by 0.2 eV or more. Most compounds, and interface energies, are unchecked. The calculated gaps are 0.11 to 0.14 eV under the measured ones in Hara's thesis (Kyoto University). So these values are this method's, and aren't known to be a real contact's.", "properties": {}}, "notes": ["with one cell, the barrier is that of the arrangement found, and another search could give a different one", "every interface is clean and at 0 K; the search lets the outer 3 to 4 Å of each crystal mix, which for a reactive metal can take up most or all of the contact, as that may be only 11 Å thick", "the search is short and can miss the lowest arrangement, and the barriers have no image lowering or band bending", "the k-mesh is shifted to leave out the zone's centre, so states at a band's very edge aren't sampled; a negative barrier means that the Fermi level lies in the band, and its size is rough", "VASP supplied the band edges' small steps from the k-mesh to the true extrema, and the spin–orbit shift"], "electron_barrier_eV": 0.09, "hole_barrier_eV": 2.13, "hse06_band_gap_eV": 2.22, "interface_energy_J_per_m2": 1.87, "interface_energy_with_no_reservoir_J_per_m2": 1.87, "values_are": "means over the cells", "cells_without_a_result": 0, "barrier_standard_error_eV": 0.27, "barrier_standard_error_is": "from the 0.27 eV by which such a contact's cells usually scatter", "chemical_potentials_against_the_elements_eV": {"Si": -0.36, "C": -0.36, "Ti": -0.81, "Os": -0.81}, "cells": [{"contact_face": "(110)", "contact_strains_percent": [-0.1, -0.1], "area_angstrom2": 26.8, "formula": "C24Os14Si24Ti14", "electron_barrier_eV": 0.09, "hole_barrier_eV": 2.13, "interface_energy_J_per_m2": 1.87, "k_mesh": [6, 6, 1], "largest_force_eV_per_angstrom": 0.112, "relaxation_settled": true, "thickest_mixed_layer_angstrom": 0.0, "contact_atoms": 28, "contact_atoms_over_3.6_angstrom_from_the_semiconductors": 20, "structure_from_the_learned_potential": {"lattice_angstrom": [[3.079, 4.354, 0.0], [-3.079, 4.354, 0.0], [-1.54, 2.174, 33.664]], "species": ["Ti", "Ti", "Os", "Os", "Os", "Os", "Ti", "Ti", "C", "C", "Si", "Si", "Si", "Si", "C", "C", "Si", "C", "Si", "C", "Si", "C", "Si", "C", "Si", "C", "Si", "C", "Si", "C", "Si", "C", "Si", "C", "Si", "C", "Si", "C", "Si", "C", "Si", "C", "Si", "C", "Si", "C", "Si", "C", "C", "C", "Si", "Si", "Si", "Si", "C", "C", "Ti", "Ti", "Os", "Os", "Os", "Os", "Ti", "Ti", "Os", "Os", "Ti", "Ti", "Os", "Os", "Ti", "Ti", "Os", "Os", "Ti", "Ti"], "cartesian_positions_angstrom": [[1.539, 6.473, -12.482], [-1.54, 6.473, -12.482], [0.001, 4.292, -12.41], [0.001, 8.646, -12.41], [-0.004, 6.439, -10.352], [-0.004, 2.086, -10.352], [1.539, 4.316, -10.124], [-1.539, 4.316, -10.124], [0.002, 7.649, -8.473], [0.002, 3.295, -8.473], [1.541, 6.515, -8.406], [-1.537, 6.515, -8.406], [0.0, 4.348, -6.947], [0.002, -0.006, -6.947], [1.541, 5.418, -6.916], [-1.538, 5.42, -6.916], [-1.539, 6.532, -5.374], [0.0, 7.617, -5.404], [-1.539, 2.179, -5.375], [0.0, 3.264, -5.404], [-3.079, 4.354, -3.848], [-1.539, 5.442, -3.848], [0.0, 4.354, -3.848], [1.539, 5.442, -3.848], [-1.539, 6.531, -2.309], [0.0, 7.619, -2.309], [-1.539, 2.177, -2.309], [0.0, 3.265, -2.309], [-3.079, 4.354, -0.77], [-1.539, 5.442, -0.77], [0.0, 4.354, -0.77], [1.539, 5.442, -0.77], [-1.539, 6.531, 0.77], [0.0, 7.619, 0.77], [-1.539, 2.177, 0.77], [0.0, 3.265, 0.77], [-3.079, 4.354, 2.309], [-1.539, 5.442, 2.309], [0.0, 4.354, 2.309], [1.539, 5.442, 2.309], [-1.539, 6.531, 3.848], [0.0, 7.619, 3.848], [-1.539, 2.177, 3.848], [0.0, 3.265, 3.848], [-3.079, 4.354, 5.375], [-1.54, 5.439, 5.403], [-0.001, 4.355, 5.375], [1.539, 5.439, 5.403], [-0.0, 3.239, 6.914], [-0.0, 7.594, 6.914], [1.539, 2.168, 6.947], [-1.54, 2.168, 6.947], [-0.001, 4.336, 8.405], [-3.079, 4.336, 8.405], [1.54, 5.468, 8.472], [-1.538, 5.468, 8.472], [-0.002, 6.491, 10.127], [-0.002, 2.137, 10.127], [-1.543, 4.26, 10.352], [1.535, 4.26, 10.352], [-1.539, 6.466, 12.41], [1.54, 6.466, 12.41], [-0.002, 8.647, 12.485], [-0.002, 4.293, 12.485], [1.538, 4.29, 14.651], [-1.54, 4.29, 14.651], [-0.002, 2.116, 14.642], [-0.002, 6.47, 14.642], [-1.54, 6.468, 16.833], [1.539, 6.468, 16.833], [-0.002, 8.646, 16.834], [-0.002, 4.292, 16.834], [-1.54, 4.291, 19.016], [1.539, 4.291, 19.016], [-0.002, 6.47, 19.026], [-0.002, 2.116, 19.026]]}, "structure_relaxed_in_r2scan": {"lattice_angstrom": [[3.079, 4.354, 0.0], [-3.079, 4.354, 0.0], [-1.541, 2.179, 33.623]], "species": ["Ti", "Ti", "Os", "Os", "Os", "Os", "Ti", "Ti", "C", "C", "Si", "Si", "Si", "Si", "C", "C", "Si", "C", "Si", "C", "Si", "C", "Si", "C", "Si", "C", "Si", "C", "Si", "C", "Si", "C", "Si", "C", "Si", "C", "Si", "C", "Si", "C", "Si", "C", "Si", "C", "Si", "C", "Si", "C", "C", "C", "Si", "Si", "Si", "Si", "C", "C", "Ti", "Ti", "Os", "Os", "Os", "Os", "Ti", "Ti", "Os", "Os", "Ti", "Ti", "Os", "Os", "Ti", "Ti", "Os", "Os", "Ti", "Ti"], "cartesian_positions_angstrom": [[1.54, 6.477, -12.49], [-1.538, 6.477, -12.49], [0.001, 4.292, -12.418], [0.001, 8.646, -12.418], [0.001, 6.427, -10.349], [0.001, 2.073, -10.349], [1.54, 4.322, -10.159], [-1.539, 4.322, -10.159], [0.002, 7.662, -8.484], [0.002, 3.308, -8.484], [1.541, 6.523, -8.409], [-1.537, 6.522, -8.409], [0.002, 4.352, -6.956], [0.002, -0.002, -6.956], [1.541, 5.424, -6.904], [-1.538, 5.423, -6.904], [-1.539, 6.536, -5.381], [0.001, 7.622, -5.396], [-1.539, 2.182, -5.381], [0.0, 3.268, -5.396], [-3.079, 4.354, -3.848], [-1.539, 5.442, -3.848], [0.0, 4.354, -3.848], [1.539, 5.442, -3.848], [-1.539, 6.531, -2.309], [0.0, 7.619, -2.309], [-1.539, 2.177, -2.309], [0.0, 3.265, -2.309], [-3.079, 4.354, -0.77], [-1.539, 5.442, -0.77], [0.0, 4.354, -0.77], [1.539, 5.442, -0.77], [-1.539, 6.531, 0.77], [0.0, 7.619, 0.77], [-1.539, 2.177, 0.77], [0.0, 3.265, 0.77], [-3.079, 4.354, 2.309], [-1.539, 5.442, 2.309], [0.0, 4.354, 2.309], [1.539, 5.442, 2.309], [-1.539, 6.531, 3.848], [0.0, 7.619, 3.848], [-1.539, 2.177, 3.848], [0.0, 3.265, 3.848], [-3.078, 4.358, 5.382], [-1.54, 5.444, 5.397], [-0.0, 4.358, 5.382], [1.539, 5.444, 5.397], [-0.0, 3.247, 6.905], [-0.0, 7.6, 6.906], [1.539, 2.174, 6.957], [-1.539, 2.174, 6.957], [-0.0, 4.345, 8.411], [-3.079, 4.345, 8.411], [1.54, 5.484, 8.485], [-1.539, 5.484, 8.485], [-0.001, 6.499, 10.163], [-0.001, 2.145, 10.163], [-1.54, 4.251, 10.353], [1.538, 4.251, 10.353], [-1.541, 6.47, 12.423], [1.538, 6.47, 12.423], [-0.001, 8.654, 12.494], [-0.001, 4.301, 12.494], [1.538, 4.289, 14.64], [-1.54, 4.289, 14.64], [-0.001, 2.112, 14.632], [-0.001, 6.466, 14.632], [-1.54, 6.465, 16.816], [1.538, 6.465, 16.816], [-0.001, 8.64, 16.816], [-0.001, 4.287, 16.816], [-1.54, 4.29, 18.991], [1.538, 4.29, 18.991], [-0.001, 6.466, 18.999], [-0.001, 2.113, 18.999]]}}], "run_times": ["structure search with the learned potential PET-MAD, 3 runs (76 to 168 atoms): 425 to 603 s each on 16 vCPUs (AMD EPYC, Intel Xeon).", "r²SCAN relaxation in our DFT code (76 atoms): 100 s on 16 vCPUs (Intel Xeon).", "r²SCAN single point in our DFT code (76 atoms): 213 s on 16 vCPUs (Intel Xeon)."]}